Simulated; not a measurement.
{"step": "cyclo[CCCHCH(O)CHCH]* + O* → cyclo[CCCHCCH(O)CH]* + OH*", "face": "Ir(100)", "about": "Part of a network of reactions for the thermal atomic layer deposition of Ir on itself. The slab was cut from the crystal at rev-vdW-DF2's lattice (a = 3.859 Å), and is 7.7 Å thick, with its lowest 60% of atoms held. In rev-vdW-DF2 its surface energy is 22% above that of the lowest face that was tried, (111). In rev-vdW-DF2's tests of this slab with Cl, CO and an adatom, a finer k-mesh than the energies' moved an energy of adsorption by up to 0.009 eV (0.5%), a wider cell (where the site was the same) by 0.02 eV (0.9%), and more held layers by 0.06 eV (3.3%), where the percentages are of those energies' mean size. This face is as it was cut. A real clean Ir(100) takes on a denser, nearly hexagonal top layer, which many adsorbates undo, and which wasn't calculated.", "method": "Plane-wave PAW DFT in our DFT code. rev-vdW-DF2 made the structures and vibrations, from starts that learned potentials proposed, and r²SCAN+rVV10, optB88-vdW and RPBE are single points on those structures. optB88-vdW is close kin to rev-vdW-DF2, so their agreement shows little, and RPBE has no dispersion, so it binds large fragments too weakly. A star marks what is adsorbed. Each fragment is alone in its cell on a clean face, where a film that grows is crowded and rough. Energies are electronic, with no zero-point energy unless they say so. The slab is Ir80, with its lowest 48 atoms held, in a cell of 1.19 nm² by 25 Å, with a dipole correction. Its k-mesh is 2×2 shifted for structures and 3×3 shifted for energies, which are extrapolated from a Gaussian smearing of 0.2 eV. Each energy had a search for lower electronic states. rev-vdW-DF2's also tested for a magnet, and the other methods have spin only where it found one. Wavenumbers are with the slab held still, so by the reduced mass the stretch of a bond to one of its atoms is too low, by up to about half where that atom is much the lighter. Reactants and products are each at their lowest found, and apart, from runs that aren't among those timed here. Atoms count as bonded within 1.22 times the sum of their covalent radii plus 0.1 Å, and hollows of different stacking aren't told apart.", "search": "The learned potential PET-MAD began 18 scans and 40 guesses with the bonds half made, and refined the lowest, which it also tried at 24 other places. Another learned potential climbed from 32 copies of the lowest tops. DFT tried 3 of the lowest paths, and a lower one may exist. Moves between sites and conformers are taken to be faster than the step. One calculator jumped between all these structures, which is the likely cause of any warning on its trajectory's energy.", "known_errors": ["Against 15 barriers of small molecules on Ru, Rh, Ir and NiAl, derived from measurements (three are those of functionals that match molecular beams, one of them RPBE), the mean absolute error was 0.41 eV (46% of the mean size) in rev-vdW-DF2, 0.50 (55%) in r²SCAN+rVV10, 0.35 (39%) in optB88-vdW and 0.16 (18%) in RPBE. On average rev-vdW-DF2 put the 7 from the gas 0.56 eV (77%) too low, the 5 splittings on the surface 0.29 eV (31%) too low and the 3 recombinations 0.28 eV (22%) too high. In rev-vdW-DF2, 29 differences between them of over 0.2 eV (0.87 on average) were 58% off, and 86% had the right sign. So rev-vdW-DF2 missed our pass mark (0.2 eV and 25%, with differences under 50% off and 85% right in sign). RPBE met it. Trends between faces are barely tested. No measured case had a halogen, a precursor or a large ligand, or was on Mo or a silicide.", "A random 162 steps were searched again on PET-MAD alone, about three times as hard and from another seed. In rev-vdW-DF2 its top was over 0.1 eV lower (about 14% of a typical barrier) in 24, and that much higher in 11. Only 10 of the lower ones were converged saddles that lead to the products, and those were at most 0.5 eV lower.", "As a test of the program alone, VASP made r²SCAN+rVV10 single points on the same structures for 1099 steps of smaller fragments without spin. Its barriers differed from our DFT code's by a mean 0.004 eV (0.6% of their mean size), and by at most 0.03."], "outcome": "The top is a saddle that was converged on DFT's forces, with a negative curvature along its mode. DFT relaxations from its two sides gave the structures before and after it. Those could stop at 0.05 eV/Å, so either may be a shelf and no true minimum.", "top_above_the_reactants_eV": {"rev-vdW-DF2": 1.44, "r²SCAN+rVV10": 1.45, "optB88-vdW": 1.53, "RPBE": 1.66, "range": "0.22 eV, 14% of their mean size (0.09 eV without RPBE)"}, "reaction_energy_eV": {"rev-vdW-DF2": 0.91, "r²SCAN+rVV10": 0.91, "optB88-vdW": 1.0, "RPBE": 0.97, "range": "0.09 eV, 9% of their mean size (0.09 eV without RPBE)", "signs": "agree"}, "rates": {"about": "By transition-state theory, at kT/h over the highest in free energy of the top and the two sides, with no tunnelling, diffusion or count of equivalent paths. Where two fragments meet, a constant is per site, and is to be multiplied by both coverages. The adsorbate's atoms vibrate harmonically on a rigid slab, with imaginary modes and those under 50 cm⁻¹ raised to that, which understates the entropy of what is loosely bound.", "°C": [200, 300, 400], "forward": {"rev-vdW-DF2_zero_point_change_to_the_top_eV": -0.16, "rev-vdW-DF2_prefactor_over_the_top_at_300_°C_per_s": "4.6e+12", "log10_rate_constant_per_s": {"rev-vdW-DF2": [-1.0, 1.4, 3.1], "r²SCAN+rVV10": [-1.2, 1.3, 3.0], "optB88-vdW": [-2.0, 0.6, 2.4], "RPBE": [-3.4, -0.6, 1.5], "range": [2.4, 2.0, 1.6], "range_without_RPBE": [1.0, 0.8, 0.7]}}, "backward": {"rev-vdW-DF2_zero_point_change_to_the_top_eV": -0.11, "rev-vdW-DF2_prefactor_over_the_top_at_300_°C_per_s": "4.0e+12", "log10_rate_constant_per_s": {"rev-vdW-DF2": [8.1, 8.9, 9.5], "r²SCAN+rVV10": [8.0, 8.8, 9.4], "optB88-vdW": [8.1, 8.9, 9.4], "RPBE": [6.4, 7.5, 8.2], "range": [1.7, 1.4, 1.3], "range_without_RPBE": [0.1, 0.1, 0.1]}}}, "in_rev-vdW-DF2": {"apart": {"cyclo[CCCHCH(O)CHCH]*": "O to 1 Ir; C to 1 Ir (×3); C to 2 Ir (×2)", "O*": "O to 2 Ir", "OH*": "O to 2 Ir", "cyclo[CCCHCCH(O)CH]*": "O to 1 Ir; C to 2 Ir (×3); C to 1 Ir (×2)"}, "along_the_path": {"before": {"eV_against_the_top_on_the_structures_mesh": -1.36, "parting_C10–H11_Å": 1.09, "forming_H11–O12_Å": 2.49, "bonded": "O to 2 Ir (×2); C to 1 Ir (×3); C to 2 Ir (×2)"}, "top": {"eV_against_the_top_on_the_structures_mesh": 0.0, "parting_C10–H11_Å": 1.58, "forming_H11–O12_Å": 1.12, "bonded": "O to 2 Ir (×2); C to 1 Ir (×3); C to 2 Ir (×2)"}, "after": {"eV_against_the_top_on_the_structures_mesh": -0.04, "parting_C10–H11_Å": 1.88, "forming_H11–O12_Å": 1.02, "bonded": "O to 2 Ir (×2); C to 1 Ir (×3); C to 2 Ir (×2)"}}, "at_the_top": {"bonds_to_the_slab_Å": {"O1–Ir(s)": [2.1, 2.19], "C4–Ir(s)": [2.1], "C6–Ir(s)": [2.15, 2.17], "C7–Ir(s)": [2.01, 2.19], "C8–Ir(s)": [2.2], "C10–Ir(s)": [2.13], "O12–Ir(s)": [2.05, 2.06]}, "own_bonds_Å": {"O1–C2": 1.48, "C2–C4": 1.57, "C4–C6": 1.48, "C6–C7": 1.44, "C7–C8": 1.45, "C2–C10": 1.5, "C8–C10": 1.43}, "bader_charge_e": -1.53, "bader_charges_e": {"O1": -0.88, "C2": 0.44, "C4": -0.1, "C6": -0.22, "C7": -0.21, "C8": -0.07, "C10": -0.27, "O12": -0.91}, "work_function_eV": {"clean": 5.81, "with_it": 5.2}, "d_band_centre_of_the_bonded_atoms_when_clean_eV": -2.02, "largest_move_of_a_slab_atom_Å": 0.15, "wavenumbers_cm-1": "661i 192 220 249 330 355 366 379 432 451 462 483 523 538 588 626 737 765 801 852 869 889 923 984 1079 1140 1155 1200 1235 1258 1275 1284 1355 2898 3045 3053", "structure_Å": "O1 0.00 0.00 1.66; C2 -1.27 0.18 2.39; H3 -0.99 0.08 3.46; C4 -2.37 -0.89 2.07; H5 -2.33 -1.80 2.67; C6 -3.66 -0.43 1.51; C7 -3.99 0.97 1.50; C8 -3.11 1.94 2.13; H9 -3.47 2.93 2.40; C10 -1.72 1.58 2.09; H11 -1.11 3.03 1.94; O12 -1.08 4.08 1.55; Ir(s) 0.28 -1.33 0.07; Ir(s) 0.31 1.46 0.06; Ir(s) -2.39 -1.29 0.01; Ir(s) -5.12 -1.25 0.14; Ir(s) -2.42 1.54 0.08; Ir(s) -5.30 1.50 0.07; Ir(s) -2.49 4.26 0.06; Ir(s) 0.35 4.23 0.09"}}, "run_times": ["a search for a fragment's poses with the learned potential PET-MAD (91 atoms): 567 s on 16 vCPUs (AMD EPYC).", "a search for a step's saddles with the learned potential PET-MAD (92 atoms): 1,202 s on 16 vCPUs (AMD EPYC).", "rev-vdW-DF2 search for a saddle and its ends in our DFT code, with the learned potential PET-MAD choosing the steps (92 atoms): 2,552 s on 16 vCPUs (Intel Xeon).", "rev-vdW-DF2 relaxation of a slab in our DFT code (80 atoms): 58 s on 16 vCPUs (Intel Xeon).", "rev-vdW-DF2 single point on a slab in our DFT code, with a search for lower electronic states, 3 runs (80 to 92 atoms): 29 to 704 s each on 16 vCPUs (AMD EPYC).", "r²SCAN+rVV10 single point on a slab in our DFT code, with a search for lower electronic states, 2 runs (80 to 92 atoms): 193 to 818 s each on 16 vCPUs (AMD EPYC, Intel Xeon).", "optB88-vdW single point on a slab in our DFT code, with a search for lower electronic states, 2 runs (80 to 92 atoms): 49 to 74 s each on 16 vCPUs (AMD EPYC).", "RPBE single point on a slab in our DFT code, with a search for lower electronic states, 2 runs (80 to 92 atoms): 56 to 90 s each on 16 vCPUs (AMD EPYC, Intel Xeon).", "searches for saddles and their ends with a learned potential, and not DFT (92 atoms): 24 s on one shared H100.", "rev-vdW-DF2 force constants of an adsorbate by finite differences in our DFT code, 2 runs (92 atoms): 990 to 1,440 s each on 16 vCPUs (AMD EPYC, Intel Xeon)."]}